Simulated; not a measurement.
{"series": "Se on Ge in SiGe", "what_changes": "the dopant's concentration, and with it the shape of its ordered array", "about": "These values are gathered from the members' own records, and the series may have further members that aren't given here. A pair of members is compared in the methods that have both. The methods disagree on it if two put it in opposite orders, each by more than any stated margin, and it's otherwise too close to tell if one is within that margin. Signs are counted likewise. A percentage is null where the mean size is within the margin. Agreement between methods doesn't show that they're right.", "quantities": [{"quantity": "the gap between the cell's own filled and empty bands, at the undoped lattice, in eV", "methods_and_checks": ["Plane-wave PAW calculations in VASP 6.6.1 (our patched build) of ordered supercells with the undoped lattice, on r²SCAN's structures (with rVV10 in a layered host), with no spin–orbit coupling. Our own script unfolds their bands onto the host's. It's over the k-points that were run, and counts the dopant's own bands. It's negative where they overlap, and isn't given where the carriers are clearly free or a band is partly filled."], "members": [{"member": "1.56% of the Ge sites (3.7×10²⁰ cm⁻³)", "note": "In HSE06, r²SCAN, TASK and LAK its carriers are neither clearly free nor clearly bound. In HSE06, r²SCAN, TASK and LAK a band edge isn't well defined.", "HSE06": 0.165, "r²SCAN": 0.006, "TASK": 0.074, "LAK": 0.068}, {"member": "3.12% of the Ge sites (7.3×10²⁰ cm⁻³)", "note": "In HSE06, r²SCAN, TASK and LAK its carriers are neither clearly free nor clearly bound. In HSE06, r²SCAN, TASK and LAK a band edge isn't well defined.", "HSE06": 0.034, "TASK": -0.075, "LAK": -0.061}, {"member": "6.25% of the Ge sites (1.5×10²¹ cm⁻³)", "note": "In HSE06, r²SCAN, TASK and LAK its carriers are neither clearly free nor clearly bound. In HSE06, r²SCAN, TASK and LAK a band edge isn't well defined.", "HSE06": 0.081, "r²SCAN": -0.01, "TASK": 0.104, "LAK": 0.114}], "agreement": {"margin": 0.01, "all methods": {"on_each_member's_sign": {"agree": 0, "disagree": 1, "too_close_to_tell": 2}, "on_each_pair's_order": {"agree": 2, "disagree": 1}}, "TASK against HSE06": {"on_each_member's_sign": {"agree": 2, "disagree": 1}, "on_each_pair's_order": {"agree": 2, "disagree": 1}, "mean_difference": -0.059, "mean_absolute_difference_as_percent_of_the_mean_size": 79.6, "mean_absolute_difference_in_changes_between_members_as_percent_of_their_mean_size": 100.8}, "LAK against HSE06": {"on_each_member's_sign": {"agree": 2, "disagree": 1}, "on_each_pair's_order": {"agree": 2, "disagree": 1}, "mean_difference": -0.053, "mean_absolute_difference_as_percent_of_the_mean_size": 80.4, "mean_absolute_difference_in_changes_between_members_as_percent_of_their_mean_size": 99.2}, "r²SCAN against HSE06": {"on_each_member's_sign": {"agree": 0, "disagree": 0, "too_close_to_tell": 2}, "on_each_pair's_order": {"agree": 1, "disagree": 0}, "mean_difference": -0.125, "mean_absolute_difference_as_percent_of_the_mean_size": 101.6, "mean_absolute_difference_in_changes_between_members_as_percent_of_their_mean_size": 81.0}}}, {"quantity": "the lattice's mean linear strain over the dopants' density, in Å³", "methods_and_checks": ["r²SCAN in VASP 6.6.1 (our patched build): the stress of an ordered supercell, relaxed at the undoped lattice, over the host's stiffness. Against measured lattices, for 17 dopants in Si, Ge, diamond, GaAs, GaSb and two oxides, the median error in the strain over the dopants' density was 0.25 Å³, or 9%, with every sign right, which passed our check. In those oxides, Nb's in SrTiO₃ was 1% too large, and Sn's in In₂O₃ 37% too small. It has no layered host."], "members": [{"member": "1.56% of the Ge sites (3.7×10²⁰ cm⁻³)", "note": "In HSE06, r²SCAN, TASK and LAK its carriers are neither clearly free nor clearly bound. In HSE06, r²SCAN, TASK and LAK a band edge isn't well defined.", "r²SCAN": 1.41}, {"member": "3.12% of the Ge sites (7.3×10²⁰ cm⁻³)", "note": "In HSE06, r²SCAN, TASK and LAK its carriers are neither clearly free nor clearly bound. In HSE06, r²SCAN, TASK and LAK a band edge isn't well defined.", "r²SCAN": 1.49}, {"member": "6.25% of the Ge sites (1.5×10²¹ cm⁻³)", "note": "In HSE06, r²SCAN, TASK and LAK its carriers are neither clearly free nor clearly bound. In HSE06, r²SCAN, TASK and LAK a band edge isn't well defined.", "r²SCAN": 1.62}]}]}